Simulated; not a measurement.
{"formula": "CsSrVO4", "space_group": "P2_1/m", "property": "orbital make-up of the electronic states", "method": {"name": "r²SCAN, with Löwdin's projections of the states", "program": "our DFT code", "known_error": "In our tests on 61 crystals, our DFT code and VASP agreed within 0.05 eV on a centre and 1 point on a share nine times in ten, but another choice of orbitals often changes a share by 10 to 60% of itself, and typically moves a centre by 0.1 eV, or by 0.3 for an early metal's d and 0.7 for a metal's p."}, "notes": ["Our DFT code projects the states on free atoms' orbitals, made orthogonal by Löwdin's method, and our own script averages over energy, so counts and shares are approximate.", "A shell's centre is the mean energy of the middle 80% of its filled states, over all its element's atoms, and its marks are the means around their 10% and 90% points. Its count includes its share of the bonds, so a formally empty shell has one too.", "What a shell has below the lowest energy that is counted, as in the 2s bands of N, O and F, is left out, so its count can be short.", "Energies are from the valence-band top, and states are counted down to −12 eV, or −17 for Cs 5p. A shell may have gaps between its marks, so its centre is a mean and needn't be a level. Weight in a distant band can pull a mark far out, and the centre too.", "The shares of the highest filled and the lowest empty state are means over any states that are degenerate with them. Those within 0.3 eV can differ, since a flatter band nearby can outweigh that state.", "The rest of the states lies in shells that aren't named, such as most elements' outer s, or in no orbital, as between the atoms. Most metals' empty p shells aren't projected on, so their neighbours' counts and shares take in part of that weight.", "The empty d shell of Sr is projected on for the shares, and not for the counts.", "The empty d shell of Cs isn't projected on, so the other atoms' shares take in part of that weight.", "The d shell of Sr is wide enough to take in part of the neighbours' states, so its weight in the filled states can be too high.", "These states are calculated without spin–orbit coupling, which would split Cs 5p.", "The remaining notes are on the crystal's structure and ground state.", "In a chromate or an alkali metal's vanadate, the gap in r²SCAN can be too wide, as four were by 15 to 23% in our tests."], "structure": {"cell": {"a": 6.13, "b": 5.992, "c": 7.959, "beta": 106.5}, "sites": [["Cs", "2e", 0.2117, 0.25, 0.4321], ["Sr", "2e", 0.2768, 0.25, 0.948], ["V", "2e", 0.7374, 0.25, 0.8391], ["O", "2e", 0.9061, 0.25, 0.7006], ["O", "2e", 0.9155, 0.25, 0.0461], ["O", "4f", 0.4405, 0.5231, 0.1859]], "relaxed_in": "r²SCAN", "starting_structure": "a calculated one from the Alexandria database"}, "values": {"filled_shells": {"Cs 5p": {"electrons_per_atom": 6.0, "centre_eV": -6.22, "lower_mark_eV": -6.4, "upper_mark_eV": -5.7}, "V 3d": {"electrons_per_atom": 3.0, "centre_eV": -2.37, "lower_mark_eV": -2.7, "upper_mark_eV": -2.1}, "O 2p": {"electrons_per_atom": 5.0, "centre_eV": -1.32, "lower_mark_eV": -2.5, "upper_mark_eV": -0.2}}, "shares_within_0.3_eV_of_the_valence_band_top_percent": {"O 2p": 96, "Sr 4d": 1, "the rest": 2}, "shares_within_0.3_eV_of_the_conduction_band_bottom_percent": {"V 3d": 67, "O 2p": 25, "Sr 4d": 3, "the rest": 6}, "shares_of_the_highest_filled_state_percent": {"O 2p": 98, "the rest": 2}, "shares_of_the_lowest_empty_state_percent": {"V 3d": 64, "O 2p": 19, "Sr 4d": 5, "the rest": 11}}, "ground_state": {"method": "r²SCAN", "program": "our DFT code", "energy_above_hull_meV_per_atom": 22, "magnetic_order": "none"}, "notes_on_the_results": {"notes": ["The highest energy at which Cs 5p holds most of the states is −5.90 eV, and the next band begins 2.95 eV above that."]}, "run_times": {"this_property": ["Our DFT code, r²SCAN single point with density of states, 2 runs (14 atoms, 100 k-points, 800-point k-mesh for the density of states): 25 to 41 s each on 16 vCPUs (AMD EPYC).", "Of these, the runs added for the analysis of the shells (methods run: r²SCAN) used 11 vCPU-minutes.", "Of these, the runs added for the analysis of the band edges (methods run: r²SCAN) used 6.7 vCPU-minutes.", "A calculation may also rest on runs that weren't added for it."]}}